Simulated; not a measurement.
{"formula": "FeTe2", "space_group": "Pnnm", "property": "surface energy and band edges", "of": {"face": "(1 0 0)", "termination": "half a plane of Fe, with Te at 1.18 Å beneath it as cut"}, "method": {"name": "r²SCAN on a slab, with HSE06 for the band edges that are marked so", "program": "dft", "known_error": "In our tests on ten faces, ionisation energies were on average 0.4 eV off in HSE06 and 0.8 in r²SCAN, and up to 1.1 and 1.7 too low (MgO), and seven faces' affinities 0.3 and 0.4 eV off on average, and up to 0.9 and 1.2; the surface energy is untested."}, "notes": ["The slab has no spin, so any moment that Fe would take up at the face is left out.", "The band edges given are the crystal's own.", "The surface stress is rough: in our test on one face of a metal, it went from 0.8 to 1.9 N/m with the mesh and the thickness.", "The cut leaves half of one plane on each side, and a face that ends in a whole plane can have very different values.", "The cut breaks 12.4 Fe–Te (2.55 to 2.57 Å) and 4.1 Te–Te (2.91 Å) bonds per nm², for the two new faces together.", "The slab is bare and stoichiometric. A learned potential (PET-OMat) chose its cut and starting positions, from which r²SCAN relaxed it, with its middle held. A reconstruction may have been missed.", "The values leave out spin–orbit coupling."], "caution": "Some of these results are doubtful; see the notes after them.", "values": {"surface_energy_J_per_m2": 1.18, "ionisation_energy_eV": 4.42, "electron_affinity_eV": 4.0, "ionisation_energy_hse06_eV": 4.52, "electron_affinity_hse06_eV": 3.43, "work_function_eV": 4.54, "gap_at_face_eV": 0.0, "tensile_surface_stress_averaged_over_directions_N_per_m": 0.9, "outer_atoms_move_out_from_slab_middle_A": {"Fe": -0.51}}, "structure": {"cell": {"a": 5.246, "b": 6.246, "c": 3.88}, "sites": [["Fe", "2a", 0, 0, 0], ["Te", "4g", 0.2241, 0.363, 0]], "relaxed_in": "r²SCAN", "starting_structure": "a calculated one from the Materials Project", "slab": {"atoms": 48, "thickness_A": 21.0, "surface_cell": {"a": 7.35, "b": 7.35, "gamma": 63.7}}}, "ground_state": {"method": "r²SCAN", "program": "dft", "energy_above_hull_meV_per_atom": 25, "magnetic_order": "none"}, "notes_on_the_results": {"notes": ["Relaxing forms new Fe–Te bonds of 2.70 Å in place of severed ones.", "The face has states of its own at the Fermi level. Moments or a larger reconstruction could open a gap and lower the energy.", "In the slab's middle the Fermi level lies 0.1 eV under the crystal's gap. In a thick crystal, charge would pass between the face and the inside and bend the bands, so the ionisation energy and the affinity may be too low by about as much.", "The band edges in HSE06 rest on its gap for the crystal, of 1.09 eV. If this gap lies between the filled and the empty d levels of Fe, HSE06 may overstate it, since in pyrite it sets such levels over 1 eV farther apart than GW does (Zhang and Jiang, 2021, Front. Chem. 9, 747972).", "HSE06 was run on a mesh that is coarse for a slab with no gap, so its band edges are less sure.", "Another cut of this face gives 1.19 J/m².", "The remaining notes are on the crystal's structure and ground state.", "In r²SCAN, a gap as narrow as this crystal's is often half the real one, or less."]}, "run_times": {"this_property": ["The learned potential PET-OMat, first guess at the structure, which DFT may not use (6 atoms): 7 s on 4 vCPUs (Intel Xeon).", "The learned potential PET-OMat, screening and relaxations of candidate slabs, 3 runs (at most 128 atoms): from 23 s (1 face) to 3.5 min (14 faces) on 16 vCPUs, summing to 4.3 min.", "r²SCAN relaxation in a fixed cell, 11 runs (cell with vacuum): from 26 s (18 atoms, 30 k-points, 6 steps) to 93 s (24 atoms, 60 k-points, 5 steps) on 16 vCPUs (AMD EPYC), summing to 8.2 min.", "r²SCAN single point, 12 runs: from 14 s (6 atoms, 1,694 k-points) to 89 s (24 atoms, 154 k-points, cell with vacuum) on 16 vCPUs (AMD EPYC), summing to 7.8 min.", "r²SCAN single point, 4 runs: from 10 s (6 atoms, 275 k-points) to 39 s (18 atoms, 24 k-points, cell with vacuum) on 4 vCPUs (AMD EPYC), summing to 1.8 min.", "r²SCAN single point with band energies (42 atoms, 25 k-points, bands at 16 k-points, cell with vacuum): 59 s on 16 vCPUs (AMD EPYC).", "r²SCAN single point with band energies, 2 runs (6 atoms, bands at 1 k-point): 7 s (175 k-points) and 8 s (180 k-points) on 4 vCPUs (AMD EPYC).", "HSE06 single point with band energies (6 atoms, 175 k-points, bands at 8 k-points): 24 s on 16 vCPUs (AMD EPYC).", "HSE06 single point, 4 runs (cell with vacuum): from 11 min (18 atoms, 24 k-points) to 49 min (36 atoms, 9 k-points) on 16 vCPUs (AMD EPYC), summing to 99 min.", "Together these used 32 vCPU-hours.", "These runs were for 4 cuts of its faces together."]}}